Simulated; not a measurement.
{"formula": "Tl2TeI4Cl2", "space_group": "C2/m", "property": "relaxed structure and formation energy", "method": {"name": "r²SCAN+rVV10", "program": "our DFT code", "known_error": "On crystals of molecules or chains in our tests, it missed measured formation enthalpies by 0.07 eV per atom and volumes by 3% on average. Its competing phases and elements may have used any of our builds. Put on one zero, their energies agreed within 0.13 meV per atom in nine of ten, but about one magnetic run in fifty ended in another state."}, "notes": ["The values with spin–orbit coupling rest on a further run, with no atom moved. All the others leave it out. In our tests on six compounds, our DFT code and VASP differed by 0.01 eV per atom on average in the coupling's effect on the formation energy.", "The hull is built from a list of measured and predicted phases of these elements, in the same method. Most of those were relaxed by a learned potential and then loosely by DFT, which in a few left the potential's cell as it was.", "Without spin–orbit coupling, which lowers free atoms of Tl, Pb, Bi and Po, the cohesive energy is too high.", "The cohesive energy is relative to free atoms, and not to free molecules.", "Our list of phases has no other structure of this formula, so none was compared.", "Without spin–orbit coupling, the gap in r²SCAN+rVV10 of a halide of Tl or Pb is typically about 10% too narrow."], "values": {"formation_energy_eV_per_atom": -0.612, "energy_above_hull_meV_per_atom": 15, "cohesive_energy_eV_per_atom": 2.35, "band_gap_eV": 1.7, "gap_is_direct": false, "least_direct_gap_eV": 1.93, "density_g_per_cm3": 5.76, "volume_Å3_per_atom": 35.69, "magnetic_order": "none", "formation_energy_with_spin_orbit_eV_per_atom": -0.563, "band_gap_with_spin_orbit_eV": 1.6, "least_direct_gap_with_spin_orbit_eV": 1.74, "dimensions_of_bonding": 0, "is_polar": false, "nearest_neighbours_Å": {"Te–Cl": 2.54, "Te–I": 2.93, "Tl–Cl": 3.22}, "neighbours": {"Tl": "1 Cl at 3.22 Å [2 more Cl at 4.04 Å]", "Te": "2 Cl at 2.54 Å (180° apart) and 4 I at 2.93 Å [TeCl₂I₄ octahedron]", "I": "1 Te at 2.93 Å", "Cl": "1 Te at 2.54 Å and 1 Tl at 3.22 Å (Te–Cl–Tl 100°)"}, "lowest_mixture_of_other_formulas": [{"formula": "Tl2TeI6", "space_group": "P2_1/c", "share_of_atoms": 0.667, "formation_energy_eV_per_atom": -0.426, "structure_is_from": "the Materials Project"}, {"formula": "Tl2TeCl6", "space_group": "Fm-3m", "share_of_atoms": 0.333, "formation_energy_eV_per_atom": -1.031, "structure_is_from": "the Materials Project"}], "energy_above_that_mixture_meV_per_atom": 15}, "structure": {"cell": {"a": 12.821, "b": 8.086, "c": 8.124, "beta": 130.29}, "sites": [["Tl", "4i", 0.2519, 0, 0.8008], ["Te", "2a", 0, 0, 0], ["I", "8j", 0.0335, 0.2555, 0.2873], ["Cl", "4i", 0.2553, 0, 0.201]], "relaxed_in": "r²SCAN+rVV10", "before_relaxation": {"source": "a calculated one from the Alexandria database", "space_group": "C2/m", "cell": {"a": 13.328, "b": 8.219, "c": 8.124, "beta": 126.68}, "sites": [["Tl", "4i", 0.2439, 0, 0.7524], ["Te", "2a", 0, 0, 0], ["I", "8j", 0.0426, 0.2546, 0.2945], ["Cl", "4i", 0.2331, 0, 0.1533]]}}, "notes_on_the_results": {"notes": ["DFT reaches this structure both by itself and after a learned potential has taken the relaxation's first steps. No distortion of lower symmetry was looked for, except any that an order of spins or orbitals brings, so the crystal may be unstable against one.", "The strongest bonds, judged by their lengths, form separate Tl₂TeI₄Cl₂ groups, and the shortest contact between those is I–Cl at 3.73 Å.", "The formation energy is relative to hcp Tl, trigonal Te, solid I₂ and Cl₂ molecules.", "No moments survive from a start with parallel spins.", "The band gap is indirect, from a point near k = (0.55, 0.37, −0.4) to the zone-boundary point k = (1, 0, −0.5). The least direct gap lies at the zone-boundary point k = (1, 0, −0.5). Here k is in the reciprocal axes of the conventional cell."]}, "run_times": {"relaxation_and_ground_state": ["The learned potential PET-MAD, first guess at the structure, which DFT may not use (9 atoms): 11 s on 4 vCPUs (AMD EPYC).", "Our DFT code, r²SCAN+rVV10 single point, 3 runs (9 atoms): from 15 s (24 k-points) to 23 s (3×3×3 k-mesh, spin-polarised) on 4 vCPUs (Intel Xeon), summing to 55 s.", "Our DFT code, r²SCAN+rVV10 relaxation, 3 runs (9 atoms): from 10 s (24 k-points, 2 steps) to 30 s (3×3×3 k-mesh, 8 steps) on 4 vCPUs (Intel Xeon), summing to 62 s.", "Our DFT code, r²SCAN+rVV10 relaxation (9 atoms, 5×5×5 k-mesh, 2 steps): 12 s on 16 vCPUs (Intel Xeon).", "Our DFT code, r²SCAN+rVV10 single point with band energies (9 atoms, 3×3×3 k-mesh, bands at 69 k-points): 8 s on 16 vCPUs (Intel Xeon).", "Our DFT code, r²SCAN+rVV10 single point with band energies (9 atoms, 3×3×3 k-mesh, bands at 31 k-points): 28 s on 4 vCPUs (Intel Xeon).", "Our DFT code, r²SCAN+rVV10+SOC single point with band energies (9 atoms, 24 k-points, bands at 10 k-points): 6 s on 16 vCPUs (AMD EPYC).", "Together these used 17 vCPU-minutes."]}}